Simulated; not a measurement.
{"subject": "Diffusion of Sn along the (21-31) twin boundary of Ru (hcp)", "series": ["Solutes and the host's own atoms diffusing along the (21-31) twin boundary of Ru (hcp), in which the moving element changes", "Diffusion of Sn along grain boundaries of Ru (hcp), in which the boundary changes", "Diffusion of Sn along the (21-31) twin boundary of metals, in which the host changes"], "method": "Plane-wave PAW r²SCAN, at a cutoff of 450 eV, with no spin–orbit coupling, zero-point energy, tunnelling or entropy. The periodic cell has 168 sites and one defect, 8.9 Å from its images. Its size is fixed, as are the atoms at its second boundary, 12.4 Å away. The perfect crystal's cell has 96 sites, and meshes that are about as dense. A learned potential proposed the defect's forms and the hops between them, some of several atoms at once, within about 4.5 Å of the boundary. An optimiser of ours then relaxed on r²SCAN's forces the forms that might be lowest, and the forms and saddles of the lowest routes, aiming at 0.03 eV/Å, on 4 k-points and with a Gaussian smearing of 0.25 eV. Those runs had no spin. It passed by those of the host's hops that the potential, corrected by the case's DFT results, put about 0.3 eV or more under their route's top. For some lesser hop it found only a path that stays under the route's top, and no saddle. Hops in which atoms pass from site to site in a ring round the cell were left out. Each relaxed hop was traced from end to end, in steps that move no atom by more than about 1 Å, so a short one may have no points but its ends and its top. No frequencies were calculated. Each energy is a single point on 25 k-points, with a search for lower electronic states, extrapolated from a smearing of 0.15 eV. There the program solves a few k-points and interpolates to the rest, and the search's trials take a coarser mesh. The other methods are such single points on r²SCAN's deciding structures, on 25 k-points, scaled to their own volume of Ru: PBEsol (360 eV, lengths × 0.9954) and RPBE (360 eV, lengths × 1.0116). Lengths, charges and moments are r²SCAN's. A route is a chain of hops that carries Sn on without end, at least partly along the named direction, and its migration barrier is its highest point over that defect's lowest form. A guest and its vacancy or extra atom travel together, within about half the cell's width, so routes on which they part are left out. Each activation energy counts from the lowest state in its own cell, so where the boundary binds the mover it can have a higher one than the crystal and still carry more. An activation energy adds the cost of forming that defect from the lowest state of Sn in the same cell, with the host's atoms taken from or given to the perfect crystal.", "known_errors": "In random cases without a gap, a second search, twice as hard and on another potential, changed the easiest direction's value by 0.03 eV on average (2% of the mean value), and by over 0.1 eV in 4 of 32, and the other direction's by 0.02 eV on average (1% of the mean value), and by over 0.1 eV in 3 of 32. In tests, mostly of metals' grain boundaries, a new search in a cell of about twice the area changed the easiest direction's value by 0.15 eV on average (8% of the mean value), and by over 0.1 eV in 7 of 12, and the other direction's by 0.13 eV on average (6% of the mean value), and by over 0.1 eV in 3 of 11. One ordered boundary or interface at 0 K isn't a real one, which is more disordered and has many routes.", "lab_check": "This sort missed its lab check, of activation energies in metals. Differences between guests in one metal were off by 0.41 eV, or 148% of their measured size. Differences between metals' self-diffusion were off by 0.50 eV, or 54% of their measured size. Most guests' measurements are of the triple product, which includes segregation, and were compared with the route's top over the guest in the perfect crystal. The median of three of our higher-energy boundaries stood for a polycrystal. Each was taken in its easiest direction, though a real polycrystal needs the harder ones too.", "clean_boundary": {"method": "r²SCAN", "crystal": "hcp", "disorientation_deg": 31.92, "energy_J_m2": 1.965, "excess_volume_A": 0.3, "work_of_separation_J_m2": 5.08, "roomiest_hole_radius_A": 2.09, "roomiest_hole_radius_in_the_bulk_A": 1.89, "repeat_in_coincidence_cells": 1, "found_by": "A search of 1,665 trials on interatomic potentials, ranked by the learned PET-MAD, varied the grains' slide, the boundary's number of atoms and its repeat, at the crystal's composition. r²SCAN relaxed the lowest candidates, and this is the lowest of those that ended soundly, or the simplest that ties with it."}, "in_the_perfect_crystal": [{"defect": "Sn on a site", "searched": {"PET-MAD": {"starts": 5, "forms": 1}, "r²SCAN": {"forms": 1}}, "forms": [{"form": "A", "Sn": {"neighbours_A": {"Ru": [2.72, 2.72, 2.72, 2.72, 2.72, 2.72, 2.76, 2.76, 2.76, 2.76, 2.76, 2.77]}, "next_atom_beyond_those_A": 3.78, "Voronoi_volume_A3": 14.5, "from_the_nearest_Ru_site_A": 0.0, "Bader_charge_e": 0.64}, "over_the_lowest_form_eV": {"r²SCAN": 0.0}}], "lowest_form_over_the_lowest_state_of_Sn_here_eV": {"r²SCAN": 0.0, "PBEsol": 0.0, "RPBE": 0.0}}, {"defect": "Sn in place of Ru, with one Ru vacancy", "searched": {"PET-MAD": {"starts": 40, "forms": 8, "paths": 30}, "r²SCAN": {"forms": 3, "paths": 3, "further_tops_looked_at": 3}}, "forms": [{"form": "A", "Sn": {"neighbours_A": {"Ru": [2.66, 2.66, 2.69, 2.69, 2.76, 2.76, 2.77, 2.82, 2.82, 2.83, 2.83]}, "next_atom_beyond_those_A": 3.67, "Voronoi_volume_A3": 16.1, "from_the_nearest_Ru_site_A": 0.16, "Bader_charge_e": 0.6}, "emptiest_Ru_site_before_it_was_emptied": {"neighbours_A": {"Ru": [2.64, 2.64, 2.64, 2.64, 2.64, 2.64, 2.7, 2.7, 2.7, 2.7, 2.7, 2.7]}, "next_atom_beyond_those_A": 3.78, "Voronoi_volume_A3": 13.5}, "nearest_atom_to_that_site_now_A": 2.48, "Sn_to_that_A": 2.48, "over_the_lowest_form_eV": {"r²SCAN": 0.0}}, {"form": "B", "Sn": {"neighbours_A": {"Ru": [2.68, 2.68, 2.7, 2.71, 2.71, 2.73, 2.77, 2.77, 2.81, 2.82, 2.9]}, "next_atom_beyond_those_A": 3.67, "Voronoi_volume_A3": 16.0, "from_the_nearest_Ru_site_A": 0.13, "Bader_charge_e": 0.59}, "emptiest_Ru_site_before_it_was_emptied": {"neighbours_A": {"Ru": [2.64, 2.64, 2.64, 2.64, 2.64, 2.64, 2.7, 2.7, 2.7, 2.7, 2.7, 2.7]}, "next_atom_beyond_those_A": 3.78, "Voronoi_volume_A3": 13.5}, "nearest_atom_to_that_site_now_A": 2.57, "Sn_to_that_A": 2.57, "over_the_lowest_form_eV": {"r²SCAN": 0.1}}], "lowest_form_over_the_lowest_state_of_Sn_here_eV": {"r²SCAN": 2.25, "PBEsol": 2.44, "RPBE": 2.1}, "main_hops": [{"hop": 1, "between_forms": ["B", "B"], "atoms_that_move_A": [["Sn", 2.44]], "Sn_at_the_top": {"neighbours_A": {"Ru": [2.46, 2.52, 2.52, 2.59, 2.9, 2.9, 2.91, 2.91]}, "next_atom_beyond_those_A": 3.49, "Voronoi_volume_A3": 17.8, "Bader_charge_e": 0.67}, "top_over_its_two_ends_eV": {"r²SCAN": [0.96, 0.96]}, "top_over_the_lowest_form_eV": {"r²SCAN": 1.06}}, {"hop": 2, "between_forms": ["B", "one that isn't listed"], "atoms_that_move_A": [["Ru", 2.6]], "Ru_at_the_top": {"neighbours_A": {"Ru": [2.38, 2.44, 2.44, 2.54, 2.79, 2.79, 2.84, 2.84]}, "next_atom_beyond_those_A": 3.42, "Voronoi_volume_A3": 16.8, "Bader_charge_e": 0.08}, "top_over_the_lowest_form_eV": {"r²SCAN": 2.52}}, {"hop": 3, "between_forms": ["B", "B"], "atoms_that_move_A": [["Ru", 2.8]], "Ru_at_the_top": {"neighbours_A": {"Ru": [2.35, 2.48, 2.48, 2.79, 2.79, 2.79, 2.79], "Sn": [2.63]}, "next_atom_beyond_those_A": 3.43, "Voronoi_volume_A3": 16.9, "Bader_charge_e": -0.01}, "top_over_its_two_ends_eV": {"r²SCAN": [2.44, 2.44]}, "top_over_the_lowest_form_eV": {"r²SCAN": 2.53}}], "lowest_route_in_any_direction": {"hops_in_a_repeat": 5, "repeat_A": 2.7, "highest_hop": 3, "migration_barrier_eV": {"r²SCAN": 2.53, "PBEsol": 2.62, "RPBE": 2.34}}}, {"defect": "Sn as an interstitial, or on a site beside an interstitial Ru atom", "not_calculated": "The learned potential put this defect's forms, and any routes that it found, over 1 eV above another's."}], "at_the_boundary": [{"defect": "Sn on a site", "searched": {"PET-MAD": {"starts": 36, "forms": 20}, "r²SCAN": {"forms": 1}}, "forms": [{"form": "A", "Sn": {"height_A": 0.56, "neighbours_A": {"Ru": [2.58, 2.63, 2.74, 2.74, 2.79, 2.8, 2.87, 2.88, 2.96, 3.03]}, "next_atom_beyond_those_A": 3.31, "Voronoi_volume_A3": 17.1, "from_the_nearest_Ru_site_A": 0.07, "Bader_charge_e": 0.59}, "over_the_lowest_form_eV": {"r²SCAN": 0.0}}], "lowest_form_over_the_lowest_state_of_Sn_here_eV": {"r²SCAN": 0.0, "PBEsol": 0.0, "RPBE": 0.0}}, {"defect": "Sn in place of Ru, with one Ru vacancy", "searched": {"PET-MAD": {"starts": 292, "forms": 262, "paths": 553}, "r²SCAN": {"forms": 17, "paths": 12, "further_tops_looked_at": 13}}, "forms": [{"form": "A", "Sn": {"height_A": 0.09, "neighbours_A": {"Ru": [2.67, 2.74, 2.76, 2.83, 2.87, 2.87, 2.94, 3.07, 3.23, 3.24, 3.25, 3.37]}, "next_atom_beyond_those_A": 3.39, "Voronoi_volume_A3": 18.8, "from_the_nearest_Ru_site_A": 0.98, "Bader_charge_e": 0.58}, "emptiest_Ru_site_before_it_was_emptied": {"height_A": 1.34, "neighbours_A": {"Ru": [2.33, 2.57, 2.59, 2.59, 2.59, 2.6, 2.64, 2.67, 2.72, 2.83]}, "next_atom_beyond_those_A": 3.66, "Voronoi_volume_A3": 13.8}, "nearest_atom_to_that_site_now_A": 1.44, "Sn_to_that_A": 1.44, "over_the_lowest_form_eV": {"r²SCAN": 0.0}}, {"form": "B", "Sn": {"height_A": 0.58, "neighbours_A": {"Ru": [2.6, 2.66, 2.71, 2.74, 2.78, 2.83, 2.93, 2.94, 2.97, 3.2]}, "next_atom_beyond_those_A": 3.4, "Voronoi_volume_A3": 17.7, "from_the_nearest_Ru_site_A": 0.3, "Bader_charge_e": 0.54}, "emptiest_Ru_site_before_it_was_emptied": {"height_A": 1.69, "neighbours_A": {"Ru": [2.47, 2.57, 2.58, 2.6, 2.6, 2.6, 2.61, 2.65, 2.67, 2.7, 2.91]}, "next_atom_beyond_those_A": 3.65, "Voronoi_volume_A3": 13.3}, "nearest_atom_to_that_site_now_A": 2.24, "Sn_to_that_A": 2.64, "over_the_lowest_form_eV": {"r²SCAN": 0.98}}, {"form": "C", "Sn": {"height_A": 0.92, "neighbours_A": {"Ru": [2.48, 2.62, 2.66, 2.7, 2.7, 2.73, 2.77, 2.78, 2.87]}, "next_atom_beyond_those_A": 3.43, "Voronoi_volume_A3": 16.6, "from_the_nearest_Ru_site_A": 0.06, "Bader_charge_e": 0.55}, "emptiest_Ru_site_before_it_was_emptied": {"height_A": 0.57, "neighbours_A": {"Ru": [2.47, 2.59, 2.6, 2.6, 2.64, 2.66, 2.71, 2.72, 2.72, 2.79]}, "next_atom_beyond_those_A": 3.33, "Voronoi_volume_A3": 14.7}, "nearest_atom_to_that_site_now_A": 2.37, "Sn_to_that_A": 2.66, "over_the_lowest_form_eV": {"r²SCAN": 1.52}}, {"form": "D", "Sn": {"height_A": 1.02, "neighbours_A": {"Ru": [2.49, 2.61, 2.62, 2.67, 2.71, 2.74, 2.79, 2.83, 2.94]}, "next_atom_beyond_those_A": 3.32, "Voronoi_volume_A3": 17.0, "from_the_nearest_Ru_site_A": 0.18, "Bader_charge_e": 0.57}, "emptiest_Ru_site_before_it_was_emptied": {"height_A": 1.59, "neighbours_A": {"Ru": [2.63, 2.65, 2.65, 2.65, 2.68, 2.7, 2.71, 2.72, 2.77, 2.81, 2.87]}, "next_atom_beyond_those_A": 3.67, "Voronoi_volume_A3": 15.1}, "nearest_atom_to_that_site_now_A": 2.53, "Sn_to_that_A": 2.53, "over_the_lowest_form_eV": {"r²SCAN": 1.68}}, {"form": "E", "Sn": {"height_A": 1.65, "neighbours_A": {"Ru": [2.52, 2.63, 2.64, 2.66, 2.68, 2.71, 2.71, 2.8, 2.83, 2.86]}, "next_atom_beyond_those_A": 3.59, "Voronoi_volume_A3": 15.7, "from_the_nearest_Ru_site_A": 0.18, "Bader_charge_e": 0.52}, "emptiest_Ru_site_before_it_was_emptied": {"height_A": 0.57, "neighbours_A": {"Ru": [2.43, 2.56, 2.63, 2.65, 2.65, 2.68, 2.83, 2.87, 2.91, 3.02]}, "next_atom_beyond_those_A": 3.28, "Voronoi_volume_A3": 15.6}, "nearest_atom_to_that_site_now_A": 2.36, "Sn_to_that_A": 2.74, "over_the_lowest_form_eV": {"r²SCAN": 2.05}}], "lowest_form_over_the_lowest_state_of_Sn_here_eV": {"r²SCAN": 0.73, "PBEsol": 0.75, "RPBE": 0.64}, "main_hops": [{"hop": 1, "between_forms": ["B", "E"], "atoms_that_move_A": [["Sn", 2.47]], "Sn_at_the_top": {"height_A": 1.42, "neighbours_A": {"Ru": [2.5, 2.54, 2.56, 2.6, 2.69, 2.75]}, "next_atom_beyond_those_A": 3.08, "Voronoi_volume_A3": 17.5, "Bader_charge_e": 0.61}, "top_over_its_two_ends_eV": {"r²SCAN": [1.22, 0.15]}, "top_over_the_lowest_form_eV": {"r²SCAN": 2.2}}, {"hop": 2, "between_forms": ["C", "one that isn't listed"], "atoms_that_move_A": [["Ru", 2.2]], "Ru_at_the_top": {"height_A": 0.76, "neighbours_A": {"Ru": [2.53, 2.54, 2.56, 2.66, 2.79], "Sn": [2.67]}, "next_atom_beyond_those_A": 3.12, "Voronoi_volume_A3": 17.9, "Bader_charge_e": -0.06}, "top_over_the_lowest_form_eV": {"r²SCAN": 2.47}}, {"hop": 3, "between_forms": ["E", "one that isn't listed"], "atoms_that_move_A": [["Ru", 2.82]], "Ru_at_the_top": {"height_A": 0.72, "neighbours_A": {"Ru": [2.41, 2.48, 2.6, 2.73, 2.87, 2.93], "Sn": [2.62]}, "next_atom_beyond_those_A": 3.12, "Voronoi_volume_A3": 17.1, "Bader_charge_e": -0.08}, "top_over_the_lowest_form_eV": {"r²SCAN": 2.51}}, {"hop": 4, "between_forms": ["D", "C"], "atoms_that_move_A": [["Ru", 2.75]], "Ru_at_the_top": {"height_A": 0.07, "neighbours_A": {"Ru": [2.51, 2.51, 2.58, 2.72, 3.0, 3.06, 3.06], "Sn": [2.75]}, "next_atom_beyond_those_A": 3.18, "Voronoi_volume_A3": 18.5, "Bader_charge_e": 0.02, "moment_muB": 0.75}, "top_over_its_two_ends_eV": {"r²SCAN": [0.84, 1.0]}, "top_over_the_lowest_form_eV": {"r²SCAN": 2.52}}], "lowest_route_along_[-12-1-3]": {"hops_in_a_repeat": 15, "repeat_A": {"[-12-1-3]": 1.43, "normal to [-12-1-3]": 6.17}, "highest_hop": 4, "migration_barrier_eV": {"r²SCAN": 2.52, "PBEsol": 2.72, "RPBE": 2.42}}, "lowest_route_along_the_normal_to_[-12-1-3]": {"hops_in_a_repeat": 15, "repeat_A": {"[-12-1-3]": 1.43, "normal to [-12-1-3]": 6.17}, "highest_hop": 4, "migration_barrier_eV": {"r²SCAN": 2.52, "PBEsol": 2.72, "RPBE": 2.42}}}, {"defect": "Sn as an interstitial, or on a site beside an interstitial Ru atom", "searched": {"PET-MAD": {"starts": 254, "forms": 113, "paths": 989}, "r²SCAN": {"forms": 14, "paths": 8, "further_tops_looked_at": 3}}, "forms": [{"form": "A", "Sn": {"height_A": 0.54, "neighbours_A": {"Ru": [2.59, 2.65, 2.73, 2.75, 2.77, 2.84, 2.93, 2.95, 3.08, 3.1, 3.21]}, "next_atom_beyond_those_A": 3.54, "Voronoi_volume_A3": 17.5, "from_the_nearest_Ru_site_A": 0.19, "Bader_charge_e": 0.59}, "Ru_atom_farthest_off_a_site": {"height_A": 0.45, "neighbours_A": {"Ru": [2.32, 2.34, 2.38, 2.45, 2.47, 2.54, 2.59]}, "next_atom_beyond_those_A": 2.86, "Voronoi_volume_A3": 12.9, "from_the_nearest_Ru_site_A": 1.95}, "Sn_to_that_A": 4.46, "host_atoms_well_off_their_sites": 1, "over_the_lowest_form_eV": {"r²SCAN": 0.0}}, {"form": "B", "Sn": {"height_A": 0.56, "neighbours_A": {"Ru": [2.61, 2.64, 2.72, 2.77, 2.8, 2.81, 2.88, 2.91, 2.93, 3.06]}, "next_atom_beyond_those_A": 3.28, "Voronoi_volume_A3": 17.2, "from_the_nearest_Ru_site_A": 0.1, "Bader_charge_e": 0.6}, "Ru_atom_farthest_off_a_site": {"height_A": 0.46, "neighbours_A": {"Ru": [2.31, 2.36, 2.36, 2.47, 2.47, 2.51, 2.66, 2.79, 2.84]}, "next_atom_beyond_those_A": 3.24, "Voronoi_volume_A3": 12.9, "from_the_nearest_Ru_site_A": 1.95}, "Sn_to_that_A": 5.15, "host_atoms_well_off_their_sites": 1, "over_the_lowest_form_eV": {"r²SCAN": 0.01}}, {"form": "C", "Sn": {"height_A": 0.28, "neighbours_A": {"Ru": [2.45, 2.49, 2.53, 2.63, 2.68, 2.71, 2.76, 2.77, 3.02]}, "next_atom_beyond_those_A": 3.36, "Voronoi_volume_A3": 15.4, "from_the_nearest_Ru_site_A": 1.34, "Bader_charge_e": 0.61}, "host_atoms_well_off_their_sites": 2, "over_the_lowest_form_eV": {"r²SCAN": 0.54}}, {"form": "D", "Sn": {"height_A": 1.01, "neighbours_A": {"Ru": [2.5, 2.56, 2.62, 2.63, 2.67, 2.73, 2.73, 2.79, 2.8, 2.97]}, "next_atom_beyond_those_A": 3.27, "Voronoi_volume_A3": 15.1, "from_the_nearest_Ru_site_A": 0.23, "Bader_charge_e": 0.6}, "Ru_atom_farthest_off_a_site": {"height_A": 0.46, "neighbours_A": {"Ru": [2.3, 2.35, 2.37, 2.46, 2.47, 2.54, 2.64, 2.83, 2.83]}, "next_atom_beyond_those_A": 3.18, "Voronoi_volume_A3": 12.9, "from_the_nearest_Ru_site_A": 1.94}, "Sn_to_that_A": 4.47, "host_atoms_well_off_their_sites": 1, "over_the_lowest_form_eV": {"r²SCAN": 0.63}}, {"form": "E", "Sn": {"height_A": 0.93, "neighbours_A": {"Ru": [2.43, 2.45, 2.58, 2.64, 2.65, 2.82, 2.82, 2.99, 2.99]}, "next_atom_beyond_those_A": 3.13, "Voronoi_volume_A3": 15.4, "from_the_nearest_Ru_site_A": 0.67, "Bader_charge_e": 0.65}, "Ru_atom_farthest_off_a_site": {"height_A": 0.14, "neighbours_A": {"Ru": [2.31, 2.4, 2.45, 2.49, 2.51, 2.55, 2.63, 2.67, 2.77]}, "next_atom_beyond_those_A": 3.46, "Voronoi_volume_A3": 13.2, "from_the_nearest_Ru_site_A": 1.66}, "Sn_to_that_A": 4.97, "host_atoms_well_off_their_sites": 2, "over_the_lowest_form_eV": {"r²SCAN": 0.7}}, {"form": "F", "Sn": {"height_A": 0.97, "neighbours_A": {"Ru": [2.51, 2.68, 2.68, 2.69, 2.7, 2.71, 2.73, 2.81, 2.9, 2.96, 3.06, 3.14]}, "next_atom_beyond_those_A": 3.69, "Voronoi_volume_A3": 15.4, "from_the_nearest_Ru_site_A": 0.15, "Bader_charge_e": 0.64}, "Ru_atom_farthest_off_a_site": {"height_A": 0.77, "neighbours_A": {"Ru": [2.27, 2.36, 2.39, 2.57, 2.59, 2.79, 2.82, 2.89]}, "next_atom_beyond_those_A": 3.05, "Voronoi_volume_A3": 13.8, "from_the_nearest_Ru_site_A": 1.44}, "Sn_to_that_A": 3.06, "host_atoms_well_off_their_sites": 3, "over_the_lowest_form_eV": {"r²SCAN": 1.24}}], "lowest_form_over_the_lowest_state_of_Sn_here_eV": {"r²SCAN": 1.72, "PBEsol": 1.69, "RPBE": 1.53}, "main_hops": [{"hop": 1, "between_forms": ["C", "E"], "atoms_that_move_A": [["Sn", 2.01], ["Ru", 1.86], ["Ru", 1.58], ["Ru", 1.22], ["Ru", 0.93]], "Sn_at_the_top": {"height_A": 0.39, "neighbours_A": {"Ru": [2.42, 2.47, 2.47, 2.52, 2.59, 2.61, 2.82, 3.01]}, "next_atom_beyond_those_A": 3.08, "Voronoi_volume_A3": 14.5, "Bader_charge_e": 0.62}, "top_over_its_two_ends_eV": {"r²SCAN": [0.93, 0.77]}, "top_over_the_lowest_form_eV": {"r²SCAN": 1.47}}, {"hop": 2, "between_forms": ["F", "D"], "atoms_that_move_A": [["Ru", 2.38], ["Ru", 1.49], ["Ru", 1.15]], "Ru_at_the_top": {"height_A": 0.41, "neighbours_A": {"Ru": [2.23, 2.38, 2.38, 2.39, 2.49, 2.63, 2.8]}, "next_atom_beyond_those_A": 2.91, "Voronoi_volume_A3": 13.5, "Bader_charge_e": -0.02}, "top_over_its_two_ends_eV": {"r²SCAN": [0.48, 1.08]}, "top_over_the_lowest_form_eV": {"r²SCAN": 1.71}}], "lowest_route_along_[-12-1-3]": {"hops_in_a_repeat": 15, "repeat_A": {"[-12-1-3]": 1.43, "normal to [-12-1-3]": 6.17}, "highest_hop": 2, "migration_barrier_eV": {"r²SCAN": 1.71, "PBEsol": 1.91, "RPBE": 1.69}}, "lowest_route_along_the_normal_to_[-12-1-3]": {"hops_in_a_repeat": 15, "repeat_A": {"[-12-1-3]": 1.43, "normal to [-12-1-3]": 6.17}, "highest_hop": 2, "migration_barrier_eV": {"r²SCAN": 1.71, "PBEsol": 1.91, "RPBE": 1.69}}}], "result": {"in the perfect crystal": {"carried_in_r²SCAN_by": "Sn in place of Ru, with one Ru vacancy", "activation_energy_eV": {"r²SCAN": 4.78, "PBEsol": 5.06, "RPBE": 4.44}}, "along [-12-1-3]": {"carried_in_r²SCAN_by": "Sn in place of Ru, with one Ru vacancy", "activation_energy_eV": {"r²SCAN": 3.25, "PBEsol": 3.47, "RPBE": 3.06}}, "along the normal to [-12-1-3]": {"carried_in_r²SCAN_by": "Sn in place of Ru, with one Ru vacancy", "activation_energy_eV": {"r²SCAN": 3.25, "PBEsol": 3.47, "RPBE": 3.06}}, "segregation_energy_eV_negative_if_bound": {"r²SCAN": -1.15, "PBEsol": -1.24, "RPBE": -1.13}, "easiest_top_over_the_lowest_state_in_the_perfect_crystal_eV": {"r²SCAN": 2.1, "PBEsol": 2.23, "RPBE": 1.93}, "easiest_direction_less_the_perfect_crystal_eV": {"r²SCAN": -1.53, "PBEsol": -1.59, "RPBE": -1.39}, "agreement": "The methods agree on the sign. In r²SCAN, PBEsol and RPBE the activation energy is lower along the boundary. They span 0.20 eV, or 13% of the largest.", "with_the_segregation_energy_counted": {"about": "That difference plus the segregation energy is the change in the activation energy of the flux of Sn, while it's dilute and in equilibrium with the perfect crystal. A strongly bound one soon fills its sites, and then gains less.", "easiest_direction_less_the_perfect_crystal_eV": {"r²SCAN": -2.68, "PBEsol": -2.83, "RPBE": -2.52}, "agreement": "The methods agree on the sign. In r²SCAN, PBEsol and RPBE that flux has a lower activation energy along the boundary. They span 0.31 eV, or 11% of the largest."}, "log10_rates": {"about": "The common logarithm of (kT/h) exp(−E/kT), per second, with that activation energy as E. The prefactor is assumed, and entropies and correlation are left out, so it may be off by a few powers of ten.", "at_100_C": {"easiest direction": {"r²SCAN": -31.0, "PBEsol": -34.0, "RPBE": -28.4, "spread": 5.6}, "perfect crystal": {"r²SCAN": -51.7, "PBEsol": -55.4, "RPBE": -47.1, "spread": 8.3}}, "at_400_C": {"easiest direction": {"r²SCAN": -11.2, "PBEsol": -12.8, "RPBE": -9.8, "spread": 3.0}, "perfect crystal": {"r²SCAN": -22.6, "PBEsol": -24.7, "RPBE": -20.1, "spread": 4.6}}}}, "structures": {"of": "Sn in place of Ru, with one Ru vacancy, at the boundary, relaxed in r²SCAN", "cell_A": [[8.6692, 6.1701, 0.0], [-6.474, 6.1701, 0.0], [0.0, 0.0, 24.8674]], "boundary_at_z_A": 12.43, "symbols": "Ru Ru Ru Ru Ru Ru Ru Ru Ru Ru Ru Ru Ru Ru Ru Ru Ru Ru Ru Ru Ru Ru Ru Ru Ru Ru Ru Ru Ru Ru Ru Ru Ru Ru Ru Ru Ru Ru Ru Ru Ru Ru Ru Ru Ru Ru Ru Ru Ru Ru Ru Ru Ru Ru Ru Ru Ru Ru Ru Ru Ru Ru Ru Ru Ru Ru Ru Ru Ru Ru Ru Ru Ru Ru Ru Ru Ru Ru Ru Ru Ru Ru Ru Ru Ru Ru Ru Ru Ru Ru Ru Ru Ru Ru Ru Ru Ru Ru Ru Ru Ru Ru Ru Ru Ru Ru Ru Ru Ru Ru Ru Ru Ru Ru Ru Ru Ru Ru Ru Ru Ru Ru Ru Ru Ru Ru Ru Ru Ru Ru Ru Ru Ru Ru Ru Ru Ru Ru Ru Ru Ru Ru Ru Ru Ru Ru Ru Ru Ru Ru Ru Ru Ru Ru Ru Ru Ru Ru Ru Ru Ru Ru Ru Ru Ru Ru Sn", "lowest_form_A": [[4.06, 0.1, 0.57], [3.13, 2.56, 0.91], [-0.53, 4.72, 1.59], [0.55, 2.3, 1.69], [1.62, 5.29, 23.46], [2.69, 2.96, 23.52], [0.23, 3.25, 24.3], [1.37, 0.72, 24.65], [2.63, 6.27, 0.57], [1.7, 8.73, 0.91], [-1.96, 10.88, 1.59], [-0.88, 8.47, 1.69], [0.19, 11.46, 23.46], [1.26, 9.12, 23.52], [-1.19, 9.42, 24.3], [-0.06, 6.89, 24.65], [7.68, 6.27, 0.57], [6.75, 8.73, 0.91], [3.09, 10.88, 1.59], [4.17, 8.47, 1.69], [5.24, 11.46, 23.46], [6.31, 9.12, 23.52], [3.86, 9.42, 24.3], [4.99, 6.89, 24.65], [2.03, 4.41, 2.41], [2.36, 0.62, 2.52], [4.89, 0.36, 3.27], [3.8, 2.76, 3.48], [1.27, 2.47, 4.18], [0.18, 4.87, 4.27], [2.71, 4.58, 5.0], [3.07, 0.81, 5.15], [0.55, 0.52, 5.87], [-0.52, 2.94, 6.07], [1.99, 2.63, 6.75], [0.92, 5.05, 6.9], [3.44, 4.75, 7.63], [3.81, 0.99, 7.78], [1.27, 0.71, 8.51], [0.2, 3.11, 8.66], [2.73, 2.82, 9.32], [1.59, 5.2, 9.53], [-0.92, 4.87, 10.36], [4.5, 1.12, 10.38], [2.0, 0.96, 11.02], [3.43, 2.98, 11.82], [2.26, 5.5, 12.2], [-0.46, 5.94, 13.03], [4.19, 1.43, 13.99], [3.09, 3.84, 14.12], [1.62, 1.74, 14.81], [1.27, 5.51, 14.94], [-1.25, 5.8, 15.68], [-0.16, 3.41, 15.86], [2.35, 3.7, 16.59], [3.44, 1.29, 16.68], [0.92, 1.59, 17.41], [0.56, 5.36, 17.56], [3.08, 5.65, 18.28], [4.16, 3.24, 18.45], [1.63, 3.54, 19.16], [2.71, 1.13, 19.31], [0.18, 1.42, 20.05], [-0.19, 5.19, 20.19], [2.34, 5.49, 20.91], [3.43, 3.07, 21.03], [0.88, 3.37, 21.71], [2.02, 0.99, 21.96], [4.55, 1.27, 22.7], [-0.89, 5.06, 22.79], [0.6, 10.58, 2.41], [0.93, 6.79, 2.52], [3.46, 6.53, 3.27], [2.38, 8.93, 3.48], [-0.15, 8.64, 4.16], [-1.24, 11.04, 4.27], [1.28, 10.75, 5.0], [1.64, 6.98, 5.14], [-0.89, 6.69, 5.87], [-1.96, 9.11, 6.03], [0.57, 8.79, 6.74], [-0.51, 11.21, 6.89], [2.01, 10.94, 7.64], [2.37, 7.13, 7.79], [-0.16, 6.86, 8.49], [-1.24, 9.28, 8.6], [1.31, 8.99, 9.28], [0.2, 11.39, 9.55], [-2.37, 11.09, 10.25], [3.08, 7.29, 10.35], [0.57, 7.06, 11.04], [-0.48, 9.4, 11.07], [1.96, 9.09, 11.86], [0.81, 11.59, 12.21], [-1.84, 12.22, 13.01], [-0.92, 9.76, 13.35], [2.73, 7.6, 14.0], [1.65, 10.02, 14.12], [0.16, 7.91, 14.82], [-0.14, 11.73, 14.92], [-2.67, 11.97, 15.68], [-1.6, 9.58, 15.91], [0.92, 9.87, 16.59], [2.01, 7.44, 16.65], [-0.52, 7.76, 17.41], [-0.87, 11.53, 17.57], [1.65, 11.82, 18.28], [2.73, 9.4, 18.45], [0.2, 9.72, 19.16], [1.28, 7.3, 19.31], [-1.24, 7.58, 20.06], [-1.61, 11.36, 20.19], [0.92, 11.66, 20.91], [2.0, 9.24, 21.03], [-0.54, 9.54, 21.71], [0.59, 7.16, 21.96], [3.12, 7.44, 22.7], [-2.31, 11.23, 22.79], [5.66, 10.58, 2.41], [5.98, 6.8, 2.52], [8.51, 6.54, 3.27], [7.43, 8.93, 3.49], [4.9, 8.64, 4.17], [3.81, 11.04, 4.27], [6.33, 10.75, 5.01], [6.69, 6.98, 5.15], [4.16, 6.69, 5.87], [3.09, 9.11, 6.02], [5.62, 8.8, 6.75], [4.53, 11.23, 6.9], [7.06, 10.94, 7.66], [7.44, 7.16, 7.77], [4.9, 6.87, 8.48], [3.81, 9.29, 8.59], [6.36, 8.98, 9.28], [5.23, 11.37, 9.56], [2.7, 11.09, 10.27], [8.11, 7.32, 10.39], [5.61, 7.05, 11.03], [4.51, 9.39, 11.07], [6.88, 9.13, 11.9], [5.8, 11.64, 12.23], [3.17, 12.2, 13.0], [4.1, 9.76, 13.35], [7.74, 7.61, 14.01], [6.72, 10.07, 14.1], [5.2, 7.92, 14.84], [4.89, 11.71, 14.94], [2.36, 11.98, 15.68], [3.44, 9.58, 15.91], [5.97, 9.87, 16.58], [7.06, 7.47, 16.68], [4.53, 7.76, 17.43], [4.18, 11.53, 17.56], [6.7, 11.82, 18.29], [7.79, 9.4, 18.41], [5.25, 9.72, 19.16], [6.33, 7.3, 19.31], [3.8, 7.58, 20.06], [3.43, 11.36, 20.19], [5.97, 11.66, 20.9], [7.05, 9.24, 21.02], [4.5, 9.54, 21.71], [5.64, 7.16, 21.96], [8.17, 7.45, 22.69], [2.73, 11.23, 22.79], [0.8, 3.18, 12.52]], "top_of_the_easiest_route_A": [[4.06, 0.1, 0.57], [3.13, 2.56, 0.91], [-0.53, 4.72, 1.59], [0.55, 2.3, 1.69], [1.62, 5.29, 23.46], [2.69, 2.96, 23.52], [0.23, 3.25, 24.3], [1.37, 0.72, 24.65], [2.63, 6.27, 0.57], [1.7, 8.73, 0.91], [-1.96, 10.88, 1.59], [-0.88, 8.47, 1.69], [0.19, 11.46, 23.46], [1.26, 9.12, 23.52], [-1.19, 9.42, 24.3], [-0.06, 6.89, 24.65], [7.68, 6.27, 0.57], [6.75, 8.73, 0.91], [3.09, 10.88, 1.59], [4.17, 8.47, 1.69], [5.24, 11.46, 23.46], [6.31, 9.12, 23.52], [3.86, 9.42, 24.3], [4.99, 6.89, 24.65], [2.03, 4.4, 2.4], [2.36, 0.62, 2.51], [4.89, 0.35, 3.26], [3.8, 2.74, 3.48], [1.28, 2.45, 4.16], [0.19, 4.85, 4.26], [2.71, 4.56, 4.99], [3.07, 0.78, 5.14], [0.55, 0.49, 5.86], [-0.53, 2.91, 6.02], [2.0, 2.6, 6.73], [0.91, 5.01, 6.88], [3.44, 4.73, 7.63], [3.81, 0.95, 7.76], [1.29, 0.65, 8.45], [0.18, 3.09, 8.59], [2.73, 2.77, 9.28], [1.61, 5.15, 9.55], [-0.96, 4.88, 10.29], [4.5, 1.1, 10.38], [1.98, 0.88, 11.01], [0.89, 3.16, 11.02], [3.37, 2.91, 11.86], [2.25, 5.46, 12.18], [-0.55, 6.15, 12.99], [4.16, 1.51, 14.05], [3.13, 3.91, 14.13], [1.65, 1.74, 14.92], [1.27, 5.64, 15.0], [-1.28, 5.83, 15.69], [-0.2, 3.46, 15.96], [2.36, 3.74, 16.59], [3.45, 1.34, 16.71], [0.91, 1.62, 17.43], [0.55, 5.38, 17.56], [3.07, 5.69, 18.3], [4.15, 3.27, 18.46], [1.62, 3.58, 19.17], [2.7, 1.16, 19.32], [0.18, 1.44, 20.08], [-0.19, 5.22, 20.2], [2.34, 5.51, 20.92], [3.43, 3.09, 21.04], [0.88, 3.38, 21.72], [2.02, 1.0, 21.97], [4.55, 1.28, 22.7], [-0.89, 5.07, 22.8], [0.61, 10.57, 2.4], [0.93, 6.79, 2.51], [3.46, 6.52, 3.26], [2.38, 8.91, 3.48], [-0.15, 8.61, 4.16], [-1.24, 11.02, 4.25], [1.29, 10.73, 5.0], [1.64, 6.96, 5.14], [-0.88, 6.66, 5.86], [-1.96, 9.08, 6.02], [0.57, 8.76, 6.74], [-0.51, 11.18, 6.88], [2.03, 10.89, 7.63], [2.38, 7.12, 7.75], [-0.16, 6.8, 8.51], [-1.24, 9.24, 8.6], [1.33, 8.93, 9.29], [0.18, 11.3, 9.49], [-2.35, 11.04, 10.26], [3.09, 7.26, 10.35], [0.59, 7.04, 11.02], [-0.49, 9.37, 11.1], [1.98, 9.08, 11.85], [0.79, 11.63, 12.2], [-1.86, 12.25, 13.03], [-0.92, 9.8, 13.34], [2.73, 7.66, 14.01], [1.61, 10.09, 14.12], [0.16, 7.98, 14.85], [-0.16, 11.8, 14.95], [-2.68, 12.03, 15.71], [-1.58, 9.64, 15.92], [0.93, 9.92, 16.6], [2.02, 7.51, 16.69], [-0.52, 7.8, 17.43], [-0.87, 11.58, 17.59], [1.65, 11.85, 18.3], [2.73, 9.44, 18.46], [0.2, 9.74, 19.17], [1.28, 7.32, 19.32], [-1.25, 7.6, 20.07], [-1.62, 11.38, 20.2], [0.92, 11.68, 20.91], [2.0, 9.26, 21.03], [-0.55, 9.55, 21.72], [0.59, 7.17, 21.97], [3.12, 7.45, 22.7], [-2.32, 11.24, 22.8], [5.65, 10.58, 2.4], [5.98, 6.78, 2.51], [8.51, 6.52, 3.26], [7.42, 8.91, 3.48], [4.9, 8.62, 4.16], [3.81, 11.02, 4.26], [6.33, 10.73, 5.0], [6.69, 6.96, 5.13], [4.16, 6.66, 5.85], [3.1, 9.08, 6.03], [5.63, 8.77, 6.76], [4.54, 11.18, 6.89], [7.06, 10.89, 7.63], [7.43, 7.11, 7.74], [4.89, 6.82, 8.45], [3.83, 9.24, 8.64], [6.39, 8.93, 9.29], [5.23, 11.32, 9.54], [2.73, 11.02, 10.28], [8.13, 7.22, 10.31], [5.58, 6.96, 10.95], [4.68, 9.35, 11.14], [7.16, 8.16, 12.5], [5.76, 11.73, 12.27], [3.09, 12.33, 13.06], [4.04, 9.88, 13.32], [6.6, 10.07, 14.03], [5.21, 7.99, 14.78], [4.84, 11.76, 14.95], [2.37, 12.02, 15.71], [3.44, 9.61, 15.89], [5.97, 9.91, 16.56], [7.05, 7.51, 16.73], [4.53, 7.8, 17.43], [4.17, 11.55, 17.58], [6.69, 11.86, 18.29], [7.78, 9.44, 18.46], [5.25, 9.75, 19.17], [6.33, 7.33, 19.3], [3.81, 7.61, 20.06], [3.43, 11.38, 20.2], [5.96, 11.67, 20.91], [7.05, 9.26, 21.04], [4.5, 9.55, 21.72], [5.64, 7.17, 21.97], [8.17, 7.45, 22.7], [2.73, 11.24, 22.8], [0.49, 3.62, 13.43]]}, "run_times": ["search for forms and paths on the learned potential PET-MAD, 26 runs (95 to 169 atoms): 2 to 2,326 s each on 8 vCPUs (AMD EPYC, AMD EPYC 9755, Intel Xeon).", "search for forms and paths on the learned potential PET-MAD, 3 runs (167 to 169 atoms): 55 to 5,704 s each on 16 vCPUs (AMD EPYC, AMD EPYC 9755, Intel Xeon).", "force constants on the learned potential PET-MAD, from which DFT's optimiser starts, 21 runs (167 to 169 atoms): 43 to 282 s each on 8 vCPUs (AMD EPYC, AMD EPYC 9755, Intel Xeon).", "r²SCAN relaxations of forms, paths and saddles in the DFT code, 28 runs (167 to 169 atoms): 12 to 146 s each on one H100.", "r²SCAN single point, with a search for lower electronic states, in the DFT code, 18 runs (167 to 169 atoms): 59 to 81 s each on one H100.", "PBEsol stresses of the perfect crystal, for its lattice, in the DFT code (2 atoms): 13 s on 16 vCPUs (AMD EPYC).", "PBEsol single point, with a search for lower electronic states, in the DFT code, 7 runs (167 to 169 atoms): 29 to 30 s each on one H100.", "RPBE stresses of the perfect crystal, for its lattice, in the DFT code (2 atoms): 13 s on 16 vCPUs (AMD EPYC).", "RPBE single point, with a search for lower electronic states, in the DFT code, 7 runs (167 to 169 atoms): 27 to 35 s each on one H100.", "r²SCAN single point, with a search for lower electronic states, in the DFT code (168 atoms): 60 s on one H200.", "PBEsol single point, with a search for lower electronic states, in the DFT code (168 atoms): 29 s on one H200.", "RPBE single point, with a search for lower electronic states, in the DFT code (168 atoms): 27 s on one H200.", "r²SCAN relaxations of forms, paths and saddles in the DFT code, 7 runs (95 to 96 atoms): 186 to 568 s each on 8 vCPUs (AMD EPYC, AMD EPYC 9755).", "r²SCAN single point, with a search for lower electronic states, in the DFT code, 7 runs (95 to 96 atoms): 676 to 1,143 s each on 8 vCPUs (AMD EPYC, AMD EPYC 9755).", "PBEsol single point, with a search for lower electronic states, in the DFT code, 5 runs (95 to 96 atoms): 238 to 513 s each on 8 vCPUs (AMD EPYC, AMD EPYC 9755).", "RPBE single point, with a search for lower electronic states, in the DFT code, 5 runs (95 to 96 atoms): 251 to 523 s each on 8 vCPUs (AMD EPYC, AMD EPYC 9755)."]}